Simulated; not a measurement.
{"formula": "Na5GeP3", "space_group": "P2_1/c", "property": "refractive index and optical absorption", "method": {"name": "r²SCAN by independent particles, moved to HSE06's gap, without excitons, local fields, phonons or spin–orbit coupling", "program": "dft", "known_error": "In our tests on 54 crystals with direct gaps over 1.2 eV, it missed the refractive index measured below the gap by 3% on average, while Abbe numbers were about a quarter too high, and absorption near the edge was often only half the measured."}, "notes": ["The onsets share the error of HSE06's gap. In our tests on 150 semiconductors to which it gave 1 to 4 eV, HSE06 missed the measured gap by 0.3 eV on average, and was up to about 1 eV too narrow in ionic ones.", "Coordinates of k are in the reciprocal axes of the conventional cell.", "The remaining notes are on the crystal's structure and ground state.", "The gap in r²SCAN is typically 20 to 30% too narrow, by our tests."], "caution": "Some of these results are doubtful; see the notes after them.", "structure": {"cell": {"a": 8.023, "b": 7.326, "c": 15.357, "beta": 121.38}, "sites": [["Na", "4e", 0.0607, 0.0053, 0.2418], ["Na", "4e", 0.2519, 0.5323, 0.584], ["Na", "4e", 0.3338, 0.6498, 0.2583], ["Na", "4e", 0.3408, 0.1636, 0.9191], ["Na", "4e", 0.413, 0.0164, 0.5877], ["Ge", "4e", 0.0141, 0.1427, 0.5865], ["P", "4e", 0.0206, 0.1868, 0.4336], ["P", "4e", 0.2632, 0.7376, 0.4191], ["P", "4e", 0.3112, 0.2358, 0.7272]], "relaxed_in": "r²SCAN", "starting_structure": "a calculated one from the Materials Project"}, "values": {"refractive_index_at_long_wavelengths": 2.62, "electronic_permittivity": 6.89, "refractive_index_at_589_nm": 3.12, "refractive_index_at_589_nm_by_polarisation": {"nearly perpendicular to the bc plane": 3.03, "along b": 3.11, "at 8° from c": 3.2}, "birefringence_at_long_wavelengths": 0.069, "birefringence_at_589_nm": 0.172, "abbe_number": null, "onset_of_direct_absorption_at_1_per_μm_eV": 1.96, "onset_above_band_gap_eV": 0.21, "onset_of_direct_absorption_at_10_per_μm_eV": 2.44, "direct_absorption_at_589_nm_per_μm": 2.8, "efficiency_of_an_ideal_solar_cell_0.5_μm_thick_by_direct_absorption_percent": 21.2}, "ground_state": {"method": "r²SCAN", "program": "dft", "energy_above_hull_meV_per_atom": 0, "magnetic_order": "none"}, "notes_on_the_results": {"notes": ["Every transition is moved up by 0.43 eV, which makes the least direct gap 1.86 eV, as in HSE06. The band gap in HSE06 is 1.75 eV, and without phonons nothing is absorbed between the two.", "The transition across r²SCAN's least direct gap, at a point near k = (0, 0.42, 0), is weak: its Kane energy 2|p|²/m is 0.07 eV, as a mean over polarisations. The first transition at that point whose mean Kane energy is 1 eV or more lies 1.03 eV higher.", "Some polarisation reaches 1 per μm at 1.88 eV, and at 2.03 eV all of them do, a spread of 0.15 eV. The first polarisation lies nearly perpendicular to the bc plane and the last at 7° from c, 74° apart.", "Up to 9 eV, the mean ε₂, smoothed by 0.1 eV, has peaks of 8.6 at 3.8 eV and 10 at 5.1 eV.", "Light of 589 nm lies above the direct gap, so the index there is the real part of a complex one, which we haven't tested and which can change fast with the wavelength. The mean index rises by 0.3372 from 656 to 486 nm, for an Abbe number of 6.3, which doesn't count, since the crystal absorbs at or near those wavelengths.", "Sunlight (AM1.5G) offers 21.2 mA/cm² above the band gap of 1.75 eV, of which a film 500 nm thick on a mirror, with no reflection at its front, absorbs 16.0 by direct transitions. With only the radiative loss of a perfect absorber with that gap, a film's efficiency would be 21.2%.", "The remaining notes are on the crystal's structure and ground state.", "Learned potentials relaxed some other structures of this formula and put them higher, and DFT didn't calculate them, so one may still be lower."]}, "run_times": {"this_property": ["HSE06 single point with band energies (36 atoms, 18 k-points, bands at 8 k-points): 62 s on 32 vCPUs (AMD EPYC).", "r²SCAN single point with independent-particle optics (36 atoms, 24 k-points, 293 bands, k·p interpolation between the k-points): 62 s on 16 vCPUs (AMD EPYC).", "r²SCAN single point with independent-particle optics (36 atoms, 24 k-points, 1 k-point for the optics, 51 empty bands): 21 s on 16 vCPUs (AMD EPYC).", "Together these used 55 vCPU-minutes."]}}